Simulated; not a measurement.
{"formula": "Ce2CuMnS5", "space_group": "Cmc2_1", "property": "band gap", "method": {"name": "HSE06, without phonons or spin–orbit coupling", "program": "dft", "known_error": "In our tests HSE06 and r²SCAN disagreed on which magnets are half-metals, as on Co₂MnSi and Co₂FeSi, and we have no test of one spin's gap against measurement."}, "notes": ["HSE06 exaggerates a metal's splitting of the spins, and can make a half-metal of one that really has no such gap, or no moments.", "The calculation keeps the crystal's symmetry, so it could miss a gap that needs orbitals or charges to order, or atoms to pair.", "The remaining notes are on the crystal's structure and ground state.", "r²SCAN leaves the 4f electron of trivalent Ce at the Fermi level, which can make an insulator a metal. A partly filled 4f shell has several states in r²SCAN, and a calculation can end in one that is up to 0.1 eV per atom above the lowest.", "Without a U, r²SCAN can turn an insulating sulfide or selenide with moments into a metal, as r²SCAN did GaV₄S₈ in our tests, though most such metals had no gap in HSE06 either.", "r²SCAN can give a metal moments that are too large, or that the real one lacks, and can choose the wrong order."], "structure": {"cell": {"a": 3.871, "b": 16.39, "c": 11.324}, "sites": [["Ce", "4a", 0, 0.1121, 0], ["Ce", "4a", 0, 0.1299, 0.3857], ["Cu", "4a", 0, 0.4399, 0.2385], ["Mn", "4a", 0, 0.197, 0.68], ["S", "4a", 0, 0.0488, 0.6356], ["S", "4a", 0, 0.2887, 0.0274], ["S", "4a", 0, 0.3096, 0.3359], ["S", "4a", 0, 0.3506, 0.6894], ["S", "4a", 0, 0.4966, 0.9143]], "relaxed_in": "r²SCAN", "starting_structure": "a calculated one from the Alexandria database"}, "values": {"band_gap_eV": 0.0}, "ground_state": {"method": "r²SCAN", "program": "dft", "energy_above_hull_meV_per_atom": 36, "band_gap_eV": 0.0, "magnetic_order": "ferromagnetic"}, "notes_on_the_results": {"notes": ["It is a half-metal in HSE06: the minority spin has a gap of 1.57 eV, with the Fermi level about 0.2 eV above the gap's lower edge.", "In r²SCAN it isn't a half-metal."]}, "run_times": {"this_property": ["HSE06 single point with band energies, 2 runs (18 atoms, 48 k-points, bands at 13 k-points, spin-polarised): 27 min to 2.6 h each on 32 vCPUs (Intel Xeon).", "PBEsol+U single point, 2 runs (18 atoms, 8 k-points, spin-polarised): 99 s to 12 min each on 4 vCPUs (Intel Xeon).", "PBEsol+U search for the lowest filling of the orbitals (18 atoms, 8 k-points, spin-polarised, light settings): 13 min on 4 vCPUs (Intel Xeon).", "Together these used 99 vCPU-hours."]}}